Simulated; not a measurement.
{"formula": "CuGaS2", "space_group": "I-42d", "property": "a first look at the mean thermal expansion and, from orthorhombic up, each axis's", "method": {"name": "quasi-harmonic phonons in a learned potential, starting from the crystal as relaxed in r²SCAN", "program": "the learned potential PET-MAD", "settings": {"potential": "PET-MAD"}, "run_in": "PET-MAD", "by_quantity": ["bulk modulus: PET-MAD, Reuss's bound at 300 K, on a structure that the potential relaxed and DFT didn't", "Grüneisen parameter: PET-MAD, quasi-harmonic to first order, on a structure that the potential relaxed and DFT didn't, at 300 K", "heat capacity: PET-MAD, quasi-harmonic to first order, at constant pressure, on a structure that the potential relaxed and DFT didn't, at 300 K", "linear thermal expansion: PET-MAD, quasi-harmonic to first order, on a structure that the potential relaxed and DFT didn't, at 300 K; a mean over directions", "mean linear thermal expansion: PET-MAD, quasi-harmonic to first order, on a structure that the potential relaxed and DFT didn't; a mean over directions"], "in_general": "The potential, not DFT, relaxes the crystal, whose phonons are calculated with it pulled and pushed. Grüneisen's relation gives the expansion, at the volume of 0 K. A potential's phonons can change erratically with strain. Which axis expands most is often wrong. The potential gives the forces and stresses. Our own scripts relax the crystal and take its compliance and force constants by finite differences, phonopy interpolates those, and the scripts sum over the modes.", "caveats": ["This first-order formula was chosen here over the full quasi-harmonic one because it matched measured expansions better, and this crystal may have been among those compared."]}, "caution": "Some of these results are doubtful; see the notes after them.", "values": {"mean_linear_thermal_expansion_at_300_K_by_a_learned_potential_in_10⁻⁶/K": 8.5, "mean_linear_thermal_expansion_from_300_to_1000_K_by_a_learned_potential_in_10⁻⁶/K": 9.4, "mean_Grüneisen_parameter_at_300_K_by_a_learned_potential": 0.97, "thermal_pressure_coefficient_at_300_K_by_a_learned_potential_in_MPa/K": 1.94, "Reuss_bulk_modulus_at_300_K_by_a_learned_potential_in_GPa": "74.9 (and 78.4 at 0 K without vibrations)", "heat_capacity_at_constant_pressure_at_300_K_by_a_learned_potential_in_J/(K·mol_of_atoms)": 22.8, "thermal_expansion_along_a_at_300_K_by_a_learned_potential_in_10⁻⁶/K": 8.1, "thermal_expansion_along_b_at_300_K_by_a_learned_potential_in_10⁻⁶/K": 8.1, "thermal_expansion_along_c_at_300_K_by_a_learned_potential_in_10⁻⁶/K": 9.2}, "structure": {"cell": {"a": 5.319, "c": 10.513}, "sites": [["Cu", "4a", 0, 0, 0], ["Ga", "4b", 0, 0, 0.5], ["S", "8d", 0.2501, 0.25, 0.125]], "relaxed_in": "r²SCAN", "starting_structure": "a measured one from the Crystallography Open Database"}, "notes_on_the_results": {"notes": ["Thermal expansion, quasi-harmonic to first order, in the learned potential PET-MAD, which learned r²SCAN. The potential itself relaxed the crystal, to 18.64 Å³ per atom, and every value here is for that structure, which DFT didn't relax. The phonons are on a dense mesh, with the crystal pulled and pushed a little. The axes are those of its cell in I-42d, with a = 5.32 and c = 10.52 Å. The values along them are very unsure: the length of our pulls alone can part two equivalent directions by 10 × 10⁻⁶/K, as it did when hcp Zr was treated as orthorhombic. It leaves out electrons, spins, defects, melting and other changes of phase, and any anharmonicity beyond the modes' shift with strain.", "At 300 K the mean linear coefficient is 8.5 × 10⁻⁶/K: 8.1 across c and 9.2 along c. The mean coefficient is 3.2 at 100 K, 7.1 at 200 K, 9.0 at 400 K, 9.3 at 500 K, 9.6 at 700 K, 9.7 at 1000 K and 9.7 at 1300 K, and averages 9.4 from 300 to 1000 K. The modes and the stiffness are kept as at 0 K, so a real crystal's coefficient usually rises further when hot.", "At 300 K the coefficient is the mean Grüneisen parameter, 0.97, times the heat capacity, 2.00 J/(K cm³), over three times the bulk modulus, 76.4 GPa by Reuss's bound, all at the volume that zero-point motion gives at 0 K. The first two multiply to the thermal pressure coefficient, by which the pressure rises at fixed volume: 1.94 MPa/K.", "The lowest third of the modes, at 81 cm⁻¹ on average and with 54% of their kinetic energy on Cu, have a Grüneisen parameter of −0.10, and add −0.3 × 10⁻⁶/K to the mean coefficient. For the middle third (208 cm⁻¹, 50% on S) those are 1.66 and 4.9, and for the highest (328 cm⁻¹, 82% on S) 1.48 and 3.9.", "If the cell were held, the thermal pressure would grow by 1.92 across c and 1.98 along c, in MPa/K. The compliances that turn that into strain, at the volume of 0 K, are S₁₁ + S₁₂ = 11.8, S₁₃ = −7.32 and S₃₃ = 18.9 per TPa.", "Zero-point motion changes the static crystal's volume by +0.59%, and warming to 300 K by a further +0.43%. That takes the bulk modulus from the static crystal's 78.4 GPa to 74.9. The heat capacity at 300 K is 22.6 J/(K·mol of atoms) at constant volume, and 22.8 at constant pressure."], "on_the_method": {"caveats": ["The phonons are on a dense mesh, with the crystal pulled and pushed a little. The axes are those of its cell in I-42d, with a = 5.32 and c = 10.52 Å. The values along them are very unsure: the length of our pulls alone can part two equivalent directions by 10 × 10⁻⁶/K, as it did when hcp Zr was treated as orthorhombic. It leaves out electrons, spins, defects, melting and other changes of phase, and any anharmonicity beyond the modes' shift with strain."]}}, "run_times": {"this_calculation": ["The learned potential PET-MAD, relaxation (8 atoms): 13 s on 4 vCPUs (AMD EPYC).", "The learned potential PET-MAD, relaxation, and quasi-harmonic phonons in supercells (8-atom unit cell): 2.6 min on 4 vCPUs (AMD EPYC).", "Together these used 11 vCPU-minutes."]}}